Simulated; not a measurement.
{"formula": "Y2Al3Si", "space_group": "Pmm2", "property": "electric field gradients and quadrupole couplings", "method": {"name": "r²SCAN", "program": "dft", "known_error": "In our tests on 74 crystals, 83 quadrupole couplings of various elements lay typically 10% from the measured ones, and within 25% four times in five, though small ones can be far off."}, "notes": ["The gradients are for atoms at rest. Vzz is the tensor's principal value of largest size. A coupling is the size of eQVzz/h, for the isotope's tabulated quadrupole moment Q (Stone, IAEA, INDC(NDS)-0833, 2021). A site's number counts its element's sites in the structure's order."], "caution": "Some of these results are doubtful; see the notes after them.", "values": {"sites": {"Y1": {"Vzz_1e21_V_per_m2": -1.18, "asymmetry": 0.3}, "Y2": {"Vzz_1e21_V_per_m2": 1.08, "asymmetry": 0.86}, "Al1": {"Vzz_1e21_V_per_m2": 0.71, "asymmetry": 0.52, "Vzz_axis": "along b", "isotope": "27Al", "quadrupole_coupling_size_MHz": 2.53, "highest_NQR_line_MHz": 0.724}, "Al2": {"Vzz_1e21_V_per_m2": 1.55, "asymmetry": 0.11, "Vzz_axis": "along a", "isotope": "27Al", "quadrupole_coupling_size_MHz": 5.49, "highest_NQR_line_MHz": 1.64}, "Al3": {"Vzz_1e21_V_per_m2": 1.31, "asymmetry": 1.0, "isotope": "27Al", "quadrupole_coupling_size_MHz": 4.66, "highest_NQR_line_MHz": 1.23}, "Si": {"Vzz_1e21_V_per_m2": -0.94, "asymmetry": 0.75}}}, "structure": {"cell": {"a": 4.002, "b": 4.265, "c": 7.401}, "sites": [["Y", "1a", 0, 0, 0], ["Y", "1b", 0, 0.5, 0.4838], ["Al", "1c", 0.5, 0, 0.3225], ["Al", "1c", 0.5, 0, 0.6599], ["Al", "1d", 0.5, 0.5, 0.8307], ["Si", "1d", 0.5, 0.5, 0.1588]], "relaxed_in": "r²SCAN", "starting_structure": "a calculated one from the Alexandria database"}, "ground_state": {"method": "r²SCAN", "program": "dft", "energy_above_hull_meV_per_atom": 44, "magnetic_order": "none"}, "notes_on_the_results": {"notes": ["By Löwdin's projections, Al1's p orbital along the axis of Vzz holds 0.70 electrons, and the two across it 0.83 each on average; Al2's p orbital along the axis of Vzz holds 0.83 electrons, and the two across it 0.81 each on average; Al3's p orbital along the axis of Vzz holds 0.84 electrons, and the two across it 0.77 each on average. These counts move charge from anions to cations, so they compare only between sites with like neighbours, and to about 0.03 electron. In our tests an imbalance of under 0.2 electron followed the gradient poorly.", "At Y1, Y2 and Si, a coarser mesh of k-points may change the gradient by up to a quarter, or by 0.04 × 10²¹ V/m² where it is small.", "Where the asymmetry is near 1, Vzz's sign and axis say little."]}, "run_times": {"this_property": ["r²SCAN single point with electric field gradients (6 atoms, 3,120 k-points): 15 s on 16 vCPUs (AMD EPYC).", "r²SCAN single point with electric field gradients (6 atoms, 1,452 k-points): 25 s on 4 vCPUs (AMD EPYC).", "r²SCAN single point (6 atoms, 720 k-points): 20 s on 4 vCPUs (AMD EPYC).", "Together these used 7.0 vCPU-minutes."]}}